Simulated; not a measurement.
{"formula": "SrZrF6", "space_group": "Cmme", "property": "point defect", "of": {"defect": "La on Sr's site"}, "method": {"name": "r²SCAN supercell at one k-point, searched from several starting structures in PBEsol, corrected for its size, and set against HSE06's band edges", "program": "VASP 6.6.1, with our DFT code for the band edges and the permittivity, and pydefect 0.10.1 for the correction"}, "notes": ["Charges from +1 to −1 were calculated, in a supercell of 96 atoms whose images lie 10.7 Å apart. There, at one mean-value k-point, away from Γ, VASP relaxed ten defect structures with PBEsol, and then, with r²SCAN, the best at each charge that the defect held. A relaxation stops, often at its first step in the second functional, once it is predicted to gain under 4 meV more in the first or 8 meV in the second, and that gain is counted. One that runs out of steps may have up to 50 meV left. The size correction (after Kumagai and Oba) uses a static permittivity of 8.4 to 14.4 by axis.", "The remaining notes are on the crystal's structure and ground state.", "The gap of a halide in r²SCAN is typically 25 to 35% too narrow, by our tests."], "caution": "Some of these results are doubtful; see the notes after them.", "values": {"host_band_gap_eV": 8.72, "stable_charges": [1, 0], "further_charges_may_be_stable": true, "transition_levels": [{"charges": "+1/0", "above_valence_band_eV": null, "below_conduction_band_eV": null}], "formation_energy_with_fermi_level_at_valence_band_top_eV": {"+1": -6.53, "0": null}, "formation_energy_with_fermi_level_in_mid_gap_eV": -2.17, "growth_for_these_energies": {"favours_the_defect": "most", "chemical_potentials_from_elements_at_0_K_eV": {"La": -2.86, "Sr": -2.97}, "in_equilibrium_with": ["elemental Zr", "solid ZrF₄ from the Materials Project", "solid LaF₃ from the Materials Project"]}, "unpaired_electrons": {"+1": 0, "0": 1}}, "structure": {"cell": {"a": 7.55, "b": 10.946, "c": 5.332}, "sites": [["Sr", "4g", 0, 0.25, 0.4531], ["Zr", "4a", 0.25, 0, 0], ["F", "8m", 0, 0.0764, 0.1543], ["F", "16o", 0.1888, 0.1281, 0.7385]], "relaxed_in": "r²SCAN", "starting_structure": "a calculated one from the Materials Project"}, "ground_state": {"method": "r²SCAN", "program": "our DFT code", "energy_above_hull_meV_per_atom": 0, "magnetic_order": "none"}, "notes_on_the_results": {"notes": ["Aligned by the mean electrostatic potential, HSE06's valence-band top lies 1.05 eV below r²SCAN's, and its conduction-band bottom 0.50 eV above r²SCAN's, whose gap is 7.17 eV with the supercell's settings. Unless it is said below, a deep level stays put while those edges move, so its depth changes by that edge's shift.", "It isn't known whether the defect can turn negative.", "At a charge of +1, it has 10 F at 2.40 to 2.84 Å, where Sr had 10 F at 2.48 to 2.89 Å. At a charge of 0 the defect has the localised electron. 99% of its orbital is on one La. The La's 10 bonds to F, of 2.40 to 2.84 Å, lengthen by between 0.04 and 0.18 Å.", "The following capture's numbers are only for information, and aren't settled, since the energy of one of its two charges isn't. At a charge of 0 the defect can capture a hole from the valence-band top, which frees 6.27 eV. The atoms then move, by 2.7 amu^½ Å in mass-weighted distance, and give 1.45 eV to phonons, so the emission peaks at 4.82 eV. Of that relaxation, 0.57 eV is the correction for the cell's size, mostly for the ions' polarisation beyond it. The motion and its forces are only those within the cell. By the forces that set off that motion, the phonons' mean energy is 57 meV, and so the Huang–Rhys factor is 25. That makes the band 0.68 eV wide at half its height in the cold, and 0.76 eV at 300 K. The two states' parabolas cross 4.0 eV up, which is the classical barrier to capture without light. Any error in HSE06's gap passes into these energies.", "Where La has a partly filled d or f shell, its levels are less sure, since r²SCAN misplaces such a shell. At a charge of −1 the extra electrons spread widely from each of the search's usual starting structures that settled in PBEsol, whose conduction band lies too low. So four distorted starting structures were relaxed again at a k-point where that band lies 0.05 eV higher. None gave a settled structure with those electrons localised in the gap. A DX centre isn't ruled out.", "At a charge of 0 the electron settles on La, whose empty 4f levels r²SCAN puts too low, so that charge's energy and levels aren't settled.", "These numbers aren't settled, and are only for information. With the Fermi level at the valence-band top, the formation energy came out at −0.26 eV at a charge of 0. A localised carrier's energy is from an orbital of the distorted cell without it, and moves with its band edge from r²SCAN to HSE06. Counted from the valence-band top, the runs put the level (+1/0) at 6.27 eV.", "F₂ is taken as no richer than at 1000 K and 1 bar, and all else is at 0 K. With the Fermi level less than 6.53 eV above the valence-band top its energy is below zero, so it would form until it had pushed the Fermi level back.", "Only the nearest neighbours are listed, so longer bonds may be left out. HSE06 often makes so wide a gap too narrow, by a few tenths of an eV or, in the widest, by over 2 eV, so levels may lie further from one edge or both than is given, and one just inside the true gap may be missed. The edges' error also passes into the formation energies of charged states, and of those with a shallow or localised carrier."], "on_the_method": {"known_error": "Twenty donors' levels were 0.15 eV from measured ones on average, but the seven deeper than 0.1 eV were 0.4 off and the worst 1.4; formation energies were 0.5 eV off for Schottky and Frenkel pairs, nearly all in halides, and a like calculation of neutral oxygen vacancies was 0.8 eV off."}}, "run_times": {"this_property": ["Our DFT code, r²SCAN single point (16 atoms, 54 k-points): 13 s on 4 vCPUs (Intel Xeon).", "Our DFT code, HSE06 single point with band energies (16 atoms, 36 k-points, bands at 1 k-point): 53 s on 16 vCPUs (Intel Xeon).", "Our DFT code, r²SCAN single point with band energies (16 atoms, 90 k-points, bands at 4 k-points): 15 s on 4 vCPUs (Intel Xeon).", "Our DFT code, r²SCAN DFPT Γ-point phonons, permittivity and Born charges with their ground state (16 atoms, 54 k-points, further k-points of its own for the field's response): 24 s on 16 vCPUs (AMD EPYC).", "pydefect, finite-size charge corrections, 15 runs: 2 to 3 s each on 4 vCPUs, summing to 35 s.", "Its runs, timed or not, include those on the perfect crystal, and any on an element, but not those behind its hull of competing phases."]}}